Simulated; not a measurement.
{"formula": "TiIr3", "space_group": "Pm-3m", "property": "surface energy and work function", "of": {"face": "(1 1 0)", "terminations": ["TiIr, with 2 Ir at 1.36 Å beneath it as cut", "2 Ir, with TiIr at 1.36 Å beneath it as cut"]}, "method": {"name": "r²SCAN on a slab", "program": "dft", "known_error": "In our r²SCAN tests, work functions were 0.2 eV too low on average and up to 0.7 (37 faces of 16 crystals), and five elements' mean surface energies within 21% of measurement; compounds' are untested."}, "notes": ["The surface stress is rough: in our test on one face of a metal, it went from 0.8 to 1.9 N/m with the mesh and the thickness.", "The cut breaks 28.6 Ir–Ir (2.72 Å) and 28.6 Ti–Ir (2.72 Å) bonds per nm², for the two new faces together.", "The slab's two sides differ, so its energy and stress are their means, and any pair of numbers is in the order of the terminations.", "The slab is bare and stoichiometric. A learned potential (PET-OMat) chose its cut and starting positions, from which r²SCAN relaxed it, with its middle held. A reconstruction may have been missed, and no other thickness was tried.", "The values leave out spin–orbit coupling."], "caution": "The crystal's structure or ground state is in some doubt; see the notes after the results.", "values": {"mean_surface_energy_J_per_m2": 3.02, "work_function_eV": [4.25, 4.68], "mean_tensile_surface_stress_averaged_over_directions_N_per_m": 2.1, "outer_atoms_move_out_from_slab_middle_A": [{"Ir": -0.16, "Ti": -0.19}, {"Ir": -0.12}]}, "structure": {"cell": {"a": 3.851}, "sites": [["Ti", "1a", 0, 0, 0], ["Ir", "3c", 0, 0.5, 0.5]], "relaxed_in": "r²SCAN", "starting_structure": "a measured one from the Crystallography Open Database", "slab": {"atoms": 24, "thickness_A": 16.3, "surface_cell": {"a": 3.85, "b": 5.45, "gamma": 90.0}}}, "ground_state": {"method": "r²SCAN", "program": "dft", "energy_above_hull_meV_per_atom": 0, "magnetic_order": "none"}, "notes_on_the_results": {"notes": ["Another cut of this face gives 3.01 J/m².", "The remaining notes are on the crystal's structure and ground state.", "Learned potentials relaxed some other structures of this formula and put them higher, and DFT didn't calculate them, so one may still be lower."]}, "run_times": {"this_property": ["The learned potential PET-OMat, screening and relaxations of candidate slabs, 3 runs (at most 112 atoms): from 19 s (1 face) to 55 s (8 faces) on 16 vCPUs, summing to 98 s.", "r²SCAN relaxation in a fixed cell, 4 runs (cell with vacuum): from 33 s (16 atoms, 100 k-points, 4 steps) to 6.3 min (48 atoms, 35 k-points, 5 steps) on 16 vCPUs (AMD EPYC), summing to 9.2 min.", "r²SCAN single point, 3 runs (cell with vacuum): from 18 s (28 atoms, 100 k-points) to 5.9 min (48 atoms, 80 k-points) on 16 vCPUs, summing to 7.5 min.", "r²SCAN single point, 5 runs: from 24 s (4 atoms, 3,000 k-points) to 2.0 min (16 atoms, 225 k-points, cell with vacuum) on 4 vCPUs (AMD EPYC), summing to 5.6 min.", "Together these used 5.3 vCPU-hours.", "These runs were for 4 cuts of its faces together."]}}